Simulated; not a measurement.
{"film": "Mo", "face": "Mo(110)", "precursor": "Mo(CO)6", "co_reactants": ["N2O"], "about": "A calculated cycle of thermal atomic layer deposition (ALD), in growth on one face of the film itself, so it says nothing of nucleation on another material. Its values are calculated, and use a measurement only where they say so. The precursor and the process may never have been tried, and volatility wasn't calculated. * marks an adsorbed species, (g) a gas and (s) a solid. Formulas show which atoms are joined, and no multiple bonds.", "caveat": "In rev-vdW-DF2's tests of this slab with Cl, CO and an adatom, a finer k-mesh than the energies' moved an energy of adsorption by up to 0.03 eV (1.5%), a wider cell (where the site was the same) by 0.02 eV (0.8%), and more held layers by 0.02 eV (0.9%), where the percentages are of those energies' mean size.", "series": ["Thermal ALD on Mo(110) with N2O, in which the metal's precursor changes", "Thermal ALD on Mo(110) from Mo(CO)6, in which the co-reactant changes", "Thermal ALD from Mo(CO)6 and N2O, in which the film or its face changes"], "conditions": "Mo(CO)6 at 10 Pa for 2 s, then N2O at 100 Pa for 10 s, each followed by 5 s in vacuum.", "method": {"slab": "The slab was cut from the crystal at rev-vdW-DF2's lattice (a = 3.149 Å), and is 6.7 Å thick, with its lowest 50% of atoms held.", "dft": "Plane-wave PAW DFT in our DFT code. Each adsorbed fragment and each step was calculated alone on a slab about 11 to 14 Å wide. Learned potentials proposed poses and paths, and rev-vdW-DF2 gave the structures and the adsorbates' harmonic vibrations. r²SCAN+rVV10, optB88-vdW and RPBE are single points on those. optB88-vdW is close kin to rev-vdW-DF2, so their agreement shows little. RPBE has no dispersion, and can leave a molecule unbound on those structures, which acts as a false barrier to its landing, so its kinetics means little for bulky precursors.", "network": "The steps were listed by rule: the loss of each ligand, the scissions of small fragments, chosen transfers of H and of ligands, and the ways to volatile products. A step outside that list may be faster. A metal complex or silane that any of our cycles doses is taken only in the pose in which it lands, even where a step makes it on the face. Some have a form that is lower by 0.2 to about 2 eV, so such a step can be far too slow. No step here joins C* to C2*, which can matter. ", "rates": "Harmonic transition-state theory, on the adsorbates' own modes less a saddle's lowest, with those under 50 cm⁻¹ raised to that, and ideal gases with their full entropy. There's no tunnelling, and equivalent paths count once. Diffusion and a molecule's landing in its adsorbed state are assumed to have no barrier. An atom joins or leaves a solid, with no barrier, as a bare adatom. On a flat face a lone one usually lies well above the solid, so the last ligand may leave more easily at a real step or island. A metal atom can also do so with one of the face's O, as at a kink, and in a further run with one halogen. Either can give etching, which may or may not be real. Where DFT's layers of a compound film's own elements, or of Al or Zn, gather into islands, atoms also pass straight between those and the solids, which can speed etching as well as growth, though a step's values are a lone adatom's. Other atoms first have to leave theirs.", "simulation": "Our own mean-field rate equations, with 15 sites a nm² and nothing fitted to measurements, ran from the clean face for up to 100 cycles. Residues can go on building up for thousands, so even a growth that isn't marked as still changing may later fall, or stop. By-products never return, one with a metal, Si or B but no C or H leaves no faster than its vapour pressure in that functional allows (where it isn't also a reactant, and the calculated solids and 100 Pa of O2 can make it up; RPBE's is often many powers of ten above the others', and can give false etching), and the face keeps its structure. In a cycle, residues stay on top and block the face, and a solid that their chemical potentials favour is only noted. The precursor was also run by itself, on the steps that all its cycles on this face share, and once more with its metal's carbides, nitrides, oxides and phosphides free to grow and one atomic layer of the film within reach. Any carbon of its own can also become graphite, with no barrier, in a third such run, and in no other. In those three its own O, and its N except on a nitride, are crowded as its other fragments are. No other solid has a surface of its own, so the model can miss the growth of an oxide that ends a real window. The cycles ended sooner only where they repeated exactly, or were very slow to integrate. Any others are marked as still changing if their deposit varied by over 5% plus 0.005 atoms a nm² in the last 30, unless they swing. A swing's mean can depend on the time steps. Bare foreign adatoms that are under 1e-20 a site name no solid, unless the face also holds islands of them, or bare carbon chains.", "crowding": "A fragment's binding weakens as in DFT's layers of it, or of one with the same two or more atoms other than H, and steeply beyond the densest, which a small cell can make too sharp for a large ligand. Any other, and NH3, is raised by the layer's spreading pressure times its van der Waals footprint, and if it's volatile by at most its binding. Any attraction in DFT's layers is left out, unless single atoms gather into islands. A gas with a calculated vapour pressure counts as volatile above 1e-4 Pa, a sharp switch that can itself start or stop the growth. Only this cycle's own layers lend their curves, so another cycle on this face may crowd the same fragment differently. A molecule that may lie on top of the layer takes almost no room, so one that evaporates slowly can pile up past a layer. A metal complex's saddle is raised as its reactants are, and any other by the mean of its two sides. There are no hydrogen bonds between unlike species, so NH3 and H2O are hindered too much. In 5678 of our rev-vdW-DF2 calculations of a fragment or a saddle in a layer of another, made after this rule was chosen, the mean rise was 0.52 eV, and 0.80 eV by this rule, whose mean error was 0.50 eV (77% of the rises' mean size). 40% of those layers were of O, CO, Cl or F, and 75% on pure metals. A full layer can jam, since a step's products need their whole size in it, which can give a false lack of growth. Growth can be very sensitive to those sizes: making one residue 7% smaller cut one cycle's a hundredfold, and giving fragments that differ only in H their own sizes, in place of one, moved some onsets by over 200 K, in several functionals alike. The model also assumes that H crowds only H, that bare metal atoms crowd only each other, that a co-reactant's own O, N, halogen, Si, B, Al or Zn species crowd only each other (but for O beside a halide or oxide precursor), and that all the rest crowd each other. In DFT's layers those groups do crowd each other. The assumption stands in for a real layer's defects and for reactions on top of it, so the groups' amounts can add up to more than a real face holds. One further run has a single group."}, "checks_against_measurements": ["This model missed our pass mark against published processes (70% of each outcome right, and temperatures within 50 K, better than guessing their median and 75% in order). So did an earlier version, whose cases guided its changes. It ran at its own doses, on flat faces, and is fitted to no case, but wasn't built blind to any. Growth counted, self-limited or not, at any temperature that the paper tried, unless one foreign solid stayed favoured. The figures are rev-vdW-DF2's. Its new cases are too few for a pass. Of 6 processes that grew the metal, it grew it in 3, but all of those are just old cases with one more dose. In 6 that grew an oxide or a nitride, it grew no metal, but nothing else either. For 7 precursors, its temperatures of decomposition were a mean 219 K from the published ones (42% of the absolute temperature; +162 K with its sign), or 120 K (23%; +40 K) if their carbon can become graphite, against 85 K for guessing their median. Many of the published ones are only upper bounds, and one is disputed. On the old cases, which are no test of the changes, it grew the metal in 19 of the 24 that did (RPBE in 4, and rev-vdW-DF2 in 2 if every adsorbate crowds every other), and wrongly in 3 of the 11 that didn't. It was off by 78 K (16%; +58 K) in 18 lowest reported temperatures of growth, against 47 K for guessing, and by 267 K (50%; +255 K) in 8 of decomposition, or 126 K (24%; +37 K) with graphite, against 86 K. Temperatures outside 50 to 650 °C count as those ends, and without graphite 9 of the 15 precursors didn't decompose below 650 °C. Most of the processes that grew the metal burn the ligands of Ru, Rh or Ir, and none confirms the model's growth from a chloride, or of a silicide or an aluminide.", "Against the tabulated enthalpies of 26 whole reactions of 12 precursors (halides, carbonyls and RuO₄), for each molecule of precursor, the mean absolute error was 1.57 eV (47% of the mean size) in rev-vdW-DF2, 1.59 (47%) in r²SCAN+rVV10, 1.94 (57%) in optB88-vdW and 1.76 (52%) in RPBE. Every one was too far uphill in every method, so the methods' spread doesn't show this error. VASP repeated three of them in all but RPBE, and was a further 0.05 to 0.36 eV uphill (2% to 13% of the error). In rev-vdW-DF2, 93 differences between them of over 0.3 eV (5.1 on average) were 15% off, and 95% had the right sign. So rev-vdW-DF2 missed our pass mark (0.5 eV and 15%). For 3 that burn two precursors' ligands, the mean absolute error was 5.53 eV (8.9% of the mean size) in rev-vdW-DF2, 4.46 (7.1%) in r²SCAN+rVV10, 5.67 (9.1%) in optB88-vdW and 4.88 (7.8%) in RPBE. So rev-vdW-DF2 missed our pass mark (the same).", "Against 15 barriers of small molecules on Ru, Rh, Ir and NiAl, derived from measurements (three are those of functionals that match molecular beams, one of them RPBE), the mean absolute error was 0.41 eV (46% of the mean size) in rev-vdW-DF2, 0.50 (55%) in r²SCAN+rVV10, 0.35 (39%) in optB88-vdW and 0.16 (18%) in RPBE. On average rev-vdW-DF2 put the 7 from the gas 0.56 eV (77%) too low, the 5 splittings on the surface 0.29 eV (31%) too low and the 3 recombinations 0.28 eV (22%) too high. In rev-vdW-DF2, 29 differences between them of over 0.2 eV (0.87 on average) were 58% off, and 86% had the right sign. So rev-vdW-DF2 missed our pass mark (0.2 eV and 25%, with differences under 50% off and 85% right in sign). RPBE met it. Trends between faces are barely tested. No measured case had a halogen, a precursor or a large ligand, or was on Mo or a silicide.", "Against 9 binding energies of H, O and small molecules on Ru, Rh and Ir, derived from measurements, the mean absolute error was 0.33 eV (29% of the mean size) in rev-vdW-DF2, 0.49 (43%) in r²SCAN+rVV10, 0.33 (29%) in optB88-vdW and 0.29 (25%) in RPBE. In rev-vdW-DF2, all of them were too strong. RPBE's error is mostly that of NH₃ and two alkanes, which it binds too weakly or not at all. In rev-vdW-DF2, 7 differences between them of over 0.2 eV (0.61 on average) were 25% off, and 100% had the right sign. So rev-vdW-DF2 missed our pass mark (0.2 eV and 25%, with differences under 50% off and 85% right in sign). Trends between faces are barely tested. No measured case had a halogen, a precursor or a large ligand, or was on Mo or a compound."], "this_network": {"fragments": 22, "steps": {"with a saddle": 18, "with no saddle on their lowest proposed path": 1, "with an estimated top": 1, "dropped, since a fragment of theirs falls apart by itself": 1}, "layers": 7}, "how_steps_are_given": "Each functional's list is the reaction energy and the barrier (electronic, in eV), and log10 of the rate constant per second at 200, 300 and 400 °C. All are for the bare face, and count from reactants that lie apart, so crowding changes them. A rate is the constant times each reactant's coverage, and a landing's is for one site at its dose's pressure. The bonds and the prefactor are rev-vdW-DF2's, and the prefactor goes with the electronic barrier at 300 °C. The lists of fastest steps rank only scissions, chosen transfers and desorption, and not additions or most other reverse steps, which may be faster.", "cycle": {"simulation": "rev-vdW-DF2's at 100 °C", "outcome": "self-limited growth, with solid MoO2 favoured", "its last cycle's balance for each Mo atom, to two figures, without traces but with side reactions, which an endless supply of gas can make huge": "Mo(CO)6(g) + 9e+06 N2O(g) → Mo(s) + 4.8 CO2(g) + 1.2 CO(g) + 9e+06 N2(g) + 4.5e+06 O2(g)", "route": "One closed route along that cycle's net flows, for one unit of Mo. Others run beside it, so its net reaction needn't be the balance.", "net": {"reaction": "Mo(CO)6(g) + 6 N2O(g) → Mo(s) + 6 CO2(g) + 6 N2(g)", "electronic energy, and free energy at 200, 300 and 400 °C with each gas at 1 bar, in eV": {"rev-vdW-DF2": [-15.75, -18.99, -19.62, -20.26], "r²SCAN+rVV10": [-16.6, -19.85, -20.48, -21.11], "optB88-vdW": [-15.98, -19.23, -19.86, -20.5], "RPBE": [-16.18, -19.43, -20.06, -20.7]}, "agreement": "The functionals agree on the sign at 300 °C, where they differ by up to 0.86 eV, or 4% of its mean size.", "by_other_methods": {"about": "Enthalpy at 298 K, partly from measurement. The gases and the solid's free atoms are in each method, in Gaussians, with rev-vdW-DF2's vibrations. The atoms condense by their elements' measured enthalpies of sublimation (CRC Handbook, 2000), and a compound forms from its elements in rev-vdW-DF2. It has no spin–orbit coupling, whose lowering of a heavy atom would put deposition further downhill. No rate or simulation uses it. Against the tabulated enthalpies of 12 reductions of gaseous halides and oxides by H₂, the mean absolute error was 0.46 eV (20% of the mean size) in ωB97M-V, 0.55 (23%) in ωB97M(2) and 0.35 (15%) in CCSD(T). So ωB97M-V missed our pass mark (0.5 eV and 15%). On the 26 reactions by which the slabs' methods were checked, the mean absolute error was 0.72 eV (21% of the mean size) in ωB97M-V, 0.85 (25%) in ωB97M(2) and 0.32 (9.4%) in CCSD(T). On the 3 that burn ligands, the mean absolute error was 1.68 eV (2.7% of the mean size) in ωB97M-V, 1.68 (2.7%) in ωB97M(2) and 0.32 (2.1%) in CCSD(T) (on the 1 that gave a value). No scored case had Rh or Ir.", "enthalpy_at_25_°C_eV": {"CCSD(T)": -20.11, "ωB97M-V": -20.74, "ωB97M(2)": -19.71}}}, "doses": [{"dose": "Mo(CO)6", "sum": "Mo(CO)6(g) + 2 O* → Mo(CO)4* + 2 CO2(g)", "steps": [{"step": "Mo(CO)6(g) → Mo(CO)6*", "rev-vdW-DF2": [-4.69, 0.0, 3.7, 3.7, 3.6], "r²SCAN+rVV10": [-5.26, 0.0, 3.7, 3.7, 3.6], "optB88-vdW": [-4.4, 0.0, 3.7, 3.7, 3.6], "RPBE": [-2.05, 0.0, 3.7, 3.7, 3.6]}, {"step": "Mo(CO)6* → Mo(CO)5* + CO*", "rev-vdW-DF2": [-1.43, 0.08, 11.8, 12.0, 12.1], "r²SCAN+rVV10": [-1.57, 0.11, 11.6, 11.8, 11.9], "optB88-vdW": [-1.34, 0.03, 12.4, 12.5, 12.5], "RPBE": [-1.26, 0.0, 13.0, 13.1, 13.1], "bonds_at_the_saddle": "Mo–C 2.73 Å", "log10_prefactor": 12.7}, {"step": "Mo(CO)5* → Mo(CO)4* + CO*", "rev-vdW-DF2": [-0.79, 0.39, 8.1, 8.9, 9.4], "r²SCAN+rVV10": [-1.03, 0.36, 8.5, 9.2, 9.7], "optB88-vdW": [-0.76, 0.36, 8.4, 9.1, 9.6], "RPBE": [-0.68, 0.33, 8.8, 9.5, 9.9], "bonds_at_the_saddle": "Mo–C 3.11 Å", "log10_prefactor": 12.3}, {"step": "CO* + O* → CO2*", "times": "2", "rev-vdW-DF2": [1.47, 1.74, -5.9, -2.7, -0.4], "r²SCAN+rVV10": [1.56, 1.86, -7.2, -3.8, -1.3], "optB88-vdW": [1.51, 1.76, -6.1, -2.8, -0.5], "RPBE": [1.58, 1.77, -6.2, -2.9, -0.6], "bonds_at_the_saddle": "C–O 1.66 Å", "log10_prefactor": 12.6}, {"step": "CO2* → CO2(g)", "times": "2", "rev-vdW-DF2": [1.55, 1.55, 0.1, 3.0, 5.0], "r²SCAN+rVV10": [1.77, 1.77, -2.2, 1.0, 3.3], "optB88-vdW": [1.54, 1.54, 0.2, 3.1, 5.1], "RPBE": [0.58, 0.58, 10.5, 11.6, 12.3], "log10_prefactor": 16.7}]}, {"dose": "N2O", "sum": "Mo(CO)4* + 6 N2O(g) → Mo(s) + 4 CO2(g) + 6 N2(g) + 2 O*", "steps": [{"step": "Mo(CO)4* → Mo(CO)3* + CO*", "rev-vdW-DF2": [0.22, 0.37, 8.9, 9.6, 10.1], "r²SCAN+rVV10": [0.22, 0.4, 8.6, 9.3, 9.9], "optB88-vdW": [0.22, 0.32, 9.4, 10.0, 10.5], "RPBE": [0.12, 0.19, 10.8, 11.2, 11.4], "bonds_at_the_saddle": "Mo–C 3.47 Å", "log10_prefactor": 12.9}, {"step": "Mo(CO)3* → Mo(CO)2* + CO*", "rev-vdW-DF2": [0.35, 0.42, 8.8, 9.6, 10.2], "r²SCAN+rVV10": [0.37, 0.45, 8.4, 9.3, 9.9], "optB88-vdW": [0.32, 0.38, 9.2, 9.9, 10.4], "RPBE": [0.21, 0.29, 10.2, 10.7, 11.1], "bonds_at_the_saddle": "Mo–C 2.82 Å", "log10_prefactor": 13.3}, {"step": "Mo(CO)2* → Mo(CO)* + CO*", "rev-vdW-DF2": [0.5, 0.5, 8.6, 9.3, 9.9], "r²SCAN+rVV10": [0.55, 0.55, 8.2, 9.3, 9.9], "optB88-vdW": [0.44, 0.44, 9.0, 9.7, 10.2], "RPBE": [0.39, 0.39, 8.8, 9.6, 10.1], "bonds_at_the_saddle": "Mo–C 3.05 Å", "log10_prefactor": 13.7}, {"step": "N2O(g) → N2* + O*", "times": "6", "note": "No minimum was found for N2O*, whose pieces stand for it.", "rev-vdW-DF2": [-6.13, 0.0, 5.1, 5.0, 5.0], "r²SCAN+rVV10": [-6.61, 0.0, 5.1, 5.0, 5.0], "optB88-vdW": [-6.16, 0.0, 5.1, 5.0, 5.0], "RPBE": [-4.94, 0.0, 5.1, 5.0, 5.0]}, {"step": "Mo(CO)* → Mo* + CO*", "rev-vdW-DF2": [0.2, 0.2, 11.1, 11.5, 11.8], "r²SCAN+rVV10": [0.17, 0.2, 10.9, 11.4, 11.7], "optB88-vdW": [0.16, 0.16, 11.9, 12.1, 12.3], "RPBE": [0.12, 0.12, 12.6, 12.9, 13.1], "bonds_at_the_saddle": "Mo–C 2.77 Å", "log10_prefactor": 13.3}, {"step": "CO* + O* → CO2*", "times": "4", "values": "as above"}, {"step": "CO2* → CO2(g)", "times": "4", "values": "as above"}, {"step": "N2* → N2(g)", "times": "6", "rev-vdW-DF2": [1.61, 1.61, -0.6, 2.4, 4.4], "r²SCAN+rVV10": [1.8, 1.8, -2.6, 0.7, 3.0], "optB88-vdW": [1.5, 1.5, 0.6, 3.3, 5.2], "RPBE": [0.78, 0.78, 8.3, 9.7, 10.6], "log10_prefactor": 16.5}, {"step": "Mo* → Mo(s)", "reaction_energy_eV": {"rev-vdW-DF2": -1.12, "r²SCAN+rVV10": -1.18, "optB88-vdW": -1.03, "RPBE": -0.99}}]}]}, "competing_reactions": {"fastest_steps_of_each_reactant_and_ligand": {"Mo(CO)6*": [{"step": "Mo(CO)6* → Mo(CO)5* + CO*", "values": "as above"}, {"step": "Mo(CO)6* + O* → Mo(CO)5* + CO2*", "rev-vdW-DF2": [0.05, 1.72, -4.8, -1.6, 0.7], "r²SCAN+rVV10": [-0.01, 1.87, -6.4, -2.9, -0.4], "optB88-vdW": [0.17, 1.68, -4.4, -1.2, 1.0], "RPBE": [0.32, 1.51, -2.5, 0.3, 2.3], "bonds_at_the_saddle": "Mo–C 3.30 Å, C–O 1.74 Å", "log10_prefactor": 13.5}, {"step": "Mo(CO)6* → Mo(CO)6(g)", "rev-vdW-DF2": [4.69, 4.69, -30.9, -22.1, -16.0], "r²SCAN+rVV10": [5.26, 5.26, -37.0, -27.2, -20.3], "optB88-vdW": [4.4, 4.4, -27.9, -19.6, -13.8], "RPBE": [2.05, 2.05, -2.9, 1.0, 3.8], "log10_prefactor": 19.1}], "CO*": [{"step": "CO* → C* + O*", "rev-vdW-DF2": [-1.73, 0.83, 3.9, 5.4, 6.4], "r²SCAN+rVV10": [-1.88, 0.9, 3.1, 4.7, 5.8], "optB88-vdW": [-1.71, 0.82, 4.0, 5.4, 6.4], "RPBE": [-1.4, 1.03, 1.8, 3.6, 4.9], "bonds_at_the_saddle": "C–O 1.88 Å", "log10_prefactor": 12.7}, {"step": "CO* → CO(g)", "rev-vdW-DF2": [1.97, 1.97, -4.7, -1.1, 1.4], "r²SCAN+rVV10": [2.17, 2.17, -6.7, -2.8, -0.1], "optB88-vdW": [1.91, 1.91, -4.0, -0.5, 1.8], "RPBE": [1.45, 1.45, 0.9, 3.5, 5.3], "log10_prefactor": 16.2}]}, "the_precursor_alone": {"about": "One dose and purge of the precursor on the clean face at 400 °C, in rev-vdW-DF2's simulation.", "gases_given_off_less_taken_up_per_nm2": {"CO(g)": 100000, "Mo(CO)6(g)": -17000, "CO2(g)": 0.017}, "left_on_each_nm2": {"O*": 7.1, "C2*": 3.3, "C*": 0.6}, "one_of_its_routes": "Mo(CO)6(g) → Mo(s) + 6 CO(g)", "steps": [{"step": "Mo(CO)6(g) → Mo(CO)6*", "values": "as above"}, {"step": "Mo(CO)6* → Mo(CO)5* + CO*", "values": "as above"}, {"step": "Mo(CO)5* → Mo(CO)4* + CO*", "values": "as above"}, {"step": "Mo(CO)4* → Mo(CO)3* + CO*", "values": "as above"}, {"step": "Mo(CO)3* → Mo(CO)2* + CO*", "values": "as above"}, {"step": "Mo(CO)2* → Mo(CO)* + CO*", "values": "as above"}, {"step": "Mo(CO)* → Mo* + CO*", "values": "as above"}, {"step": "CO* → CO(g)", "times": "6", "values": "as above"}, {"step": "Mo* → Mo(s)", "values": "as above"}]}, "by_thermodynamics": {"about": "Each reactant's most favourable overall reaction by itself or with the film, whatever its rate, among the calculated solids and this network's gases, by rev-vdW-DF2's free energy at 300 °C.", "Mo(CO)6": {"reaction": "14 Mo(s) + Mo(CO)6(g) → 6 Mo2C(s) + 3 MoO2(s)", "electronic energy, and free energy at 200, 300 and 400 °C with each gas at 1 bar, in eV": {"rev-vdW-DF2": [-12.88, -11.18, -10.78, -10.4], "r²SCAN+rVV10": [-13.41, -11.72, -11.31, -10.93], "optB88-vdW": [-13.02, -11.33, -10.93, -10.54], "RPBE": [-7.84, -6.15, -5.75, -5.36]}, "agreement": "The functionals agree on the sign at 300 °C, where they differ by up to 5.56 eV, or 57% of its mean size."}, "N2O": {"reaction": "9/2 Mo(s) + N2O(g) → 2 Mo2N(s) + 1/2 MoO2(s)", "electronic energy, and free energy at 200, 300 and 400 °C with each gas at 1 bar, in eV": {"rev-vdW-DF2": [-5.69, -4.91, -4.74, -4.58], "r²SCAN+rVV10": [-5.88, -5.11, -4.93, -4.77], "optB88-vdW": [-5.9, -5.13, -4.95, -4.79], "RPBE": [-3.87, -3.09, -2.92, -2.76]}, "agreement": "The functionals agree on the sign at 300 °C, where they differ by up to 2.03 eV, or 46% of its mean size."}}, "decomposition_in_the_gas": {"method": "Single points in Gaussian bases in our DFT code, on PBE0-D3(BJ) structures, for the single steps that a search with the learned potential OrbMol-v2 found likeliest. Saddles have transition-state theory's rates, and bonds that break without one a ceiling, from rejoining at every collision. The rates are for 10 Pa of the vapour in 100 Pa of N2, and are forward ones alone, so less is lost where the products rejoin. Surfaces, chains and routes of several steps aren't counted, and can be far faster. Against 5 measured rates of silanes' and aluminium alkyls' eliminations at high pressure, the rates were off by a mean factor of 18.1 in ωB97M-V, 19.8 in PBE0-D3(BJ) and 86.0 in r²SCAN-D4. As free-energy barriers, in ωB97M-V, 8 differences between them of over 0.2 eV (0.68 on average) were 29% off, and 100% had the right sign. So ωB97M-V missed our pass mark (tenfold, with differences under 50% off and 85% right in sign). No transition metal's rate was checked, nor the slowing at low pressure. These rates aren't in the simulation.", "Mo(CO)6": {"fastest_at_400_°C": "Mo(CO)6 → Mo(CO)5 + CO", "log10 of a ceiling on the calculated channels' forward rate per second at 200, 300 and 400 °C": {"ωB97M-V": [1.6, 4.4, 5.6], "PBE0-D3(BJ)": [0.0, 3.2, 5.1], "r²SCAN-D4": [0.0, 3.2, 5.1], "ωB97M(2)": [0.3, 3.5, 5.2], "CCSD(T)": [1.2, 4.1, 5.5]}}, "N2O": {"fastest_at_400_°C": "N2O → N2 + O", "doubts": ["Some of these results are doubtful; see the notes after them."], "log10 of a ceiling on the calculated channels' forward rate per second at 200, 300 and 400 °C": {"ωB97M-V": [-8.2, -5.2, -3.2], "PBE0-D3(BJ)": [-12.3, -8.5, -5.9], "r²SCAN-D4": [-14.2, -10.2, -7.3], "ωB97M(2)": [-8.5, -5.5, -3.4], "CCSD(T)": [-7.4, -4.6, -2.6]}, "notes_on_the_results": {"doubts": ["The fastest channel, N2O → N2 + O, needs a change of spin, so its real rate may be lower by many powers of ten."]}}}}, "simulated_growth": {"about": "Simulated every 25 °C. Growth is the metal's atoms a nm² in the last cycle, and counts from 0.15. It's unlimited, as in chemical vapour deposition, if it's over 30 or if a dose of the precursor by itself still deposits over a quarter as much after 200 to 1,900 s of it, on the shared steps, which lack any traps or routes that this cycle's add. That deposit may then still be changing, by tenfold or more. What one reactant deposits otherwise is named at about that share, and etching is a net loss of the metal. Such rates assume an endless supply of gas. Self-limited growth needn't be saturated, since the cycle may clear the residues that stop a reactant by itself. A window is where growth is self-limited, the metal's share of the deposit is within 9 at.% of the film's, the precursor doesn't go on depositing with its residues, and no foreign solid is named. One is named only if it's favoured at the end of every dose (in unlimited growth, of the precursor's), among the elements and the incomplete set of compounds, nearly all binary, that were calculated. The face also has to hold over one atom a nm² of each of its foreign elements, even if only in whole ligands, so a solid may be favoured within a window too. Of several, the one that gains most for each of its atoms is named, though another may be more stable. Wherever growth passed those tests as self-limited, up to five cycles were also run with the precursor's dose 100 times as long, and likewise with that of any co-reactant with Al or Zn. The precursor's part of a deposit is its metal, and that co-reactant's is all the rest. Unless that part was then under 4.5 atoms a nm², or under 7.5 times the usual growth, whole runs followed with the dose 10 and 100 times as long, and one that swings gives its mean. A rise from one length to the next is steep if each usual dose's length adds over 0.15 atoms a nm², and over a quarter of the usual growth. Growth doesn't count as self-limited where that part passes 45 atoms a nm² (80 for the precursor on a metal, with a co-reactant of Si or B, or with one of Al or Zn where the precursor alone deposits under 0.15) with or after a steep rise, even if it then levels off. Where the hundredfold dose gave under 45, but over 13.5 and over 22.5 times the usual growth, a dose 1,000 times as long was run too, which counts only if its own rise is steep. All those runs start from the clean face, which a longer dose can poison sooner, so a rise can be missed. The amounts are given up to 400 °C, and not for the further runs. All four functionals put every checked deposition from a halide, a carbonyl or RuO4 too far uphill, by about half of its enthalpy's mean size, so a lack of growth, or etching, may be false even where they agree.", "doubt": "The precursor's carbon has no sink in the model's main runs, so any that stays shuts the face, and limits the growth by assumption. A lack of deposition by the precursor alone, or a window's upper end, is therefore no sign that it's stable. In the other limit, if its carbon can also become graphite with no barrier, which may be too easy, the precursor alone first goes on depositing at 125 °C in rev-vdW-DF2. Only bare C atoms and chains become graphite, so any other fragments can jam the face, and delay that by over 100 K. Near or below the simulated amounts of O*, DFT's layers rebuild the face or react, so their saturation is unsure, and a real face may go on reacting.", "rev-vdW-DF2": {"°C": [100, 150, 200, 250, 300, 350, 400], "Mo in a cycle": [2.3, 4.3, 70, 1200, 13000, 78000, 120000], "Mo from the precursor alone, with no sink for its carbon": [0.036, 1.8, 47, 840, 240, 1100, 2200], "the same if its residues can form solids": [0.04, 1.9, 55, 1000, 10000, 270, 140], "Mo from the precursor alone, if its residues can form solids, and its carbon graphite, with no barrier": [0.04, 1.9, 55, 1000, 10000, 270, 140], "atoms a nm² in a cycle with longer doses of Mo(CO)6": {"125 °C": {"times as long": [1, 10, 100], "Mo": [2.6, 4.4, 23]}}, "C left in broken ligands by its first dose": [0, 0.16, 3.0, 4.6, 4.6, 4.5, 7.1]}, "r²SCAN+rVV10": {"°C": [100, 150, 200, 250, 300, 350, 400], "Mo in a cycle": [2.2, 2.4, 7.5, 120, 1600, 13000, 62000], "Mo from the precursor alone, with no sink for its carbon": [0, 0.18, 5.0, 79, 850, 210, 1100], "the same if its residues can form solids": [0, 0.18, 5.0, 94, 1300, 9800, 1600], "Mo from the precursor alone, if its residues can form solids, and its carbon graphite, with no barrier": [0, 0.18, 5.0, 94, 1300, 9800, 1600], "C left in broken ligands by its first dose": [0, 0.096, 0.3, 2.7, 4.6, 4.5, 4.4]}, "optB88-vdW": {"°C": [100, 150, 200, 250, 300, 350, 400], "Mo in a cycle": [2.3, 9.3, 220, 3600, 36000, 130000, 74000], "Mo from the precursor alone, with no sink for its carbon": [0.1, 6.4, 170, 2700, 240, 1300, 2600], "Mo from the precursor alone, if its residues can form solids, and its carbon graphite, with no barrier": [0.1, 6.8, 180, 3000, 100, 32, 11], "C left in broken ligands by its first dose": [0, 0.42, 4.6, 4.6, 4.5, 7.0, 7.1]}, "RPBE": {"°C": [100, 150, 200, 250, 300, 350, 400], "Mo in a cycle": [110, 2600, 38000, 140000, 140000, 110000, 41000], "Mo from the precursor alone, with no sink for its carbon": [84, 1900, 130, 87, 83, 51, 91], "Mo from the precursor alone, if its residues can form solids, and its carbon graphite, with no barrier": [88, 1900, 140, 45, 22, 12, 7.6], "C left in broken ligands by its first dose": [0.14, 2.7, 2.3, 3.9, 3.9, 3.6, 3.5]}, "rev-vdW-DF2, if every adsorbate crowds every other": {"50 to 75 °C": "no growth of Mo, with solid MoO2 favoured", "100 °C": "no growth of Mo, with solid C favoured", "125 to 250 °C": "no growth of Mo, with solid MoO2 favoured", "275 to 300 °C": "no growth of Mo, with solid MoO2 favoured; the precursor by itself deposits more if its residues can form Mo2C", "325 to 650 °C": "no growth of Mo, with solid MoO2 favoured"}}, "one_simulated_cycle": {"about": "Cycle 3 of rev-vdW-DF2's simulation at 100 °C, on each nm². Only the largest amounts are given.", "doses": [{"dose": "Mo(CO)6", "gases_given_off_less_taken_up": {"CO2(g)": 8.5, "CO(g)": 2.6, "Mo(CO)6(g)": -2.3}, "left_after_its_purge": {"O*": 14, "Mo(CO)4*": 2.2}}, {"dose": "N2O", "gases_given_off_less_taken_up": {"N2(g)": 21000000, "N2O(g)": -21000000, "O2(g)": 10000000, "CO2(g)": 2.5}, "left_after_its_purge": {"O*": 16, "CO2*": 6.4}}]}, "simulated_window_up_to_400_°C": {"rev-vdW-DF2": "none", "r²SCAN+rVV10": "none", "optB88-vdW": "none", "RPBE": "none", "agreement": "No functional has one.", "rev-vdW-DF2, if every adsorbate crowds every other": "none", "self-limited growth, without the window's other conditions": {"rev-vdW-DF2": "50 to 125 °C", "r²SCAN+rVV10": "50 to 150 °C", "optB88-vdW": "50 to 100 °C", "RPBE": "none"}}}